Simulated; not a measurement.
{"formula": "HfZrSi2", "space_group": "Pmc2_1", "property": "Bader charges", "method": {"name": "r²SCAN, with Bader's analysis of the density", "program": "our DFT code", "known_error": "In our tests on over 100 crystals, our DFT code's and VASP's mean charges of an element differed by 0.01 e in the median, and by about 0.3 e at most, in perchlorates, where our DFT code's match a calculation with all the electrons."}, "notes": ["A Bader charge is not an oxidation state: in a salt it's usually smaller, and in an alloy it also counts how the atoms share the space.", "Our own script averages the atoms' charges, and gives any maximum of the density on a bond between two like atoms of a non-metal or metalloid to those atoms.", "Electrons between the atoms, as in an electride, count as an atom's unless the density has a maximum there.", "The values leave out spin–orbit coupling."], "structure": {"cell": {"a": 3.779, "b": 5.273, "c": 6.94}, "sites": [["Hf", "2a", 0, 0.1247, 0], ["Zr", "2b", 0.5, 0.3753, 0.3507], ["Si", "2a", 0, 0.3873, 0.6325], ["Si", "2b", 0.5, 0.111, 0.7185]], "relaxed_in": "r²SCAN", "starting_structure": "a calculated one from the Alexandria database"}, "values": {"mean_charges_e": {"Hf": 1.36, "Zr": 1.35, "Si": -1.35}, "mean_basin_volumes_Å3": {"Hf": 15.0, "Zr": 14.6, "Si": 19.8}}, "ground_state": {"method": "r²SCAN", "program": "our DFT code", "energy_above_hull_meV_per_atom": 2, "magnetic_order": "none"}, "run_times": {"this_property": ["Our DFT code, r²SCAN single point with Bader charges (8 atoms, 630 k-points): 38 s on 4 vCPUs (AMD EPYC)."]}}